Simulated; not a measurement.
{"formula": "Ba2RuF8", "space_group": "C2/m", "property": "Mössbauer parameters", "of": {"nucleus": "99Ru"}, "method": {"name": "r²SCAN", "program": "dft", "known_error": "In our tests its isomer shifts missed 11 measured ones by 0.06 mm/s on average, of a range of 1.9."}, "notes": ["The parameters are for atoms at rest. Velocities are for the γ ray of 89.4 keV. The coupling is eQVzz, for the excited level's tabulated quadrupole moment Q of +231 mb (Stone, IAEA, INDC(NDS)-0833, 2021).", "The hyperfine field rests on the calculated magnetic order, leaves out its orbital and dipolar parts, which can be as large, and isn't given as a value. In our tests on two oxides, with parallel spins, it was 0.9 and 2.9 times the measured one.", "The isomer shift is against Ru metal, from the density at the nucleus by a straight line that is fitted to the measured shifts of 11 sites. Four of those are complex ions, which we calculated in salts of our own choice. We haven't compared this nucleus's calculated couplings with measured ones.", "The gradients are those of the magnetic state, whose order, uneven filling of the orbitals or slight distortion can give a site a gradient or an asymmetry that the structure's symmetry forbids.", "The gradient at Ru depends on how its open d shell is filled, which spin–orbit coupling, left out here, can change. In our tests on four salts of Fe with nearly degenerate d orbitals, the splittings were mostly 1.6 to 3 times too large.", "The remaining notes are on the crystal's structure and ground state.", "r²SCAN can choose the wrong magnetic order, or give one to a crystal that really has none."], "caution": "The crystal's structure or ground state is in some doubt; see the notes after the results.", "structure": {"cell": {"a": 10.683, "b": 7.989, "c": 4.94, "beta": 110.08}, "sites": [["Ba", "4i", 0.3356, 0, 0.6385], ["Ru", "2a", 0, 0, 0], ["F", "4i", 0.1071, 0, 0.7702], ["F", "4i", 0.4097, 0, 0.1922], ["F", "8j", 0.1191, 0.1691, 0.2455]], "relaxed_in": "r²SCAN", "starting_structure": "a calculated one from the Alexandria database"}, "values": {"sites": {"Ru": {"isomer_shift_mm_per_s": -0.34, "quadrupole_coupling_mm_per_s": 1.27, "Vzz_1e21_V_per_m2": 16.4, "asymmetry": 0.03, "Vzz_axis": "towards a neighbouring F", "contact_hyperfine_field_T": null}}}, "ground_state": {"method": "r²SCAN", "program": "dft", "energy_above_hull_meV_per_atom": 36, "magnetic_order": "antiferromagnetic", "kind_of_order_is_decided_in_this_method": false}, "notes_on_the_results": {"notes": ["At Ru the calculation gives a contact hyperfine field of size 42.1 T.", "By Löwdin's projections, Ru's d orbitals hold 5.85 electrons, and dxy + dx²−y² − (dxz + dyz)/2 − dz² is +0.69, with z along the axis of Vzz. These counts move charge from anions to cations, so they compare only between sites with like neighbours, and to about 0.03 electron. A positive imbalance makes Vzz more positive, but uneven p orbitals, which aren't counted, often outweigh it.", "The remaining notes are on the crystal's structure and ground state.", "The magnetic order is undecided, since the lowest states are too close to rank with confidence.", "The gap depends on the order: in r²SCAN and on the same k-points, another state, with a net moment of 2.0 μB per formula unit, has a gap that is 0.07 eV narrower.", "Without a U, the gap in r²SCAN of a compound with moments on an open d shell can be several times too narrow.", "The ground state leaves out spin–orbit coupling, which is strong on Ru, and can change or remove the moments, and with them the order and any gap."]}, "run_times": {"this_property": ["r²SCAN single point with electric field gradients (22 atoms, 128 k-points, spin-polarised): 40 s on 16 vCPUs (AMD EPYC).", "r²SCAN single point (22 atoms, 128 k-points, spin-polarised): 43 s on 16 vCPUs (AMD EPYC).", "Together these used 22 vCPU-minutes."]}}